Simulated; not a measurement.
{"formula": "Gd4N2SeS2", "space_group": "C2/m", "property": "Bader charges", "method": {"name": "r²SCAN, with Bader's analysis of the density", "program": "our DFT code", "known_error": "In our tests on over 100 crystals, our DFT code's and VASP's mean charges of an element differed by 0.01 e in the median, and by about 0.3 e at most, in perchlorates, where our DFT code's match a calculation with all the electrons."}, "notes": ["A Bader charge is not an oxidation state: in a salt it's usually smaller, and in an alloy it also counts how the atoms share the space.", "Our own script averages the atoms' charges, and gives any maximum of the density on a bond between two like atoms of a non-metal or metalloid to those atoms.", "The remaining notes are on the crystal's structure and ground state.", "The gap in r²SCAN is typically 20 to 30% too narrow, by our tests.", "r²SCAN can choose the wrong magnetic order, or give one to a crystal that really has none."], "caution": "The crystal's structure or ground state is in some doubt; see the notes after the results.", "values": {"mean_charges_e": {"Gd": 1.89, "N": -1.74, "Se": -1.31, "S": -1.39}, "mean_basin_volumes_Å3": {"Gd": 17.2, "N": 18.6, "Se": 29.6, "S": 33.6}}, "structure": {"cell": {"a": 13.138, "b": 3.902, "c": 10.177, "beta": 128.86}, "sites": [["Gd", "4i", 0.2448, 0, 0.3564], ["Gd", "4i", 0.4375, 0, 0.1527], ["N", "4i", 0.3546, 0, 0.6372], ["Se", "2a", 0, 0, 0], ["S", "4i", 0.171, 0, 0.7791]], "relaxed_in": "r²SCAN", "starting_structure": "a calculated one, made by putting other elements into a structure from the Materials Project or the Crystallography Open Database and relaxing it with the learned potential PET-OMat"}, "ground_state": {"method": "r²SCAN", "program": "our DFT code", "energy_above_hull_meV_per_atom": 25, "magnetic_order": "antiferromagnetic"}, "notes_on_the_results": {"notes": ["The remaining notes are on the crystal's structure and ground state.", "In rougher runs, whose k-points may differ, another magnetic order lies only 2.7 meV per Gd above the one that is given, and has a gap in r²SCAN that is about 0.4 eV narrower."]}, "run_times": {"this_property": ["Our DFT code, r²SCAN single point with Bader charges (9 atoms, 180 k-points, spin-polarised): 64 s on 16 vCPUs (Intel Xeon)."]}}